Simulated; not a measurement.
{"formula": "Mn3W(PO4)6", "space_group": "R3", "property": "effective masses", "method": {"name": "r²SCAN+U without spin–orbit coupling or phonons, as the bare bands' conductivity masses, averaged over each edge's carriers at 300 K", "program": "The DFT code and BoltzTraP2 26.3.1"}, "notes": ["A carrier's mass is the harmonic mean over directions.", "The distance to the next band is the least at one k-point, among the states within 0.1 eV of the edge.", "A density-of-states mass is that of one band with both spins which would hold as many carriers.", "The moments are held in their order, which a real crystal may have lost at 300 K. Another order, even of nearly the same energy, can halve or double a heavy mass.", "These masses can depend strongly on the U, and with the same U two codes differed by a quarter in one of our tests. Real carriers in such a crystal may hop as small polarons, which are left out.", "Coordinates of k are in the reciprocal axes of the conventional cell.", "The remaining notes are on the crystal's structure and ground state.", "In our tests on oxides, the gap in r²SCAN with a U missed measured ones by 0.5 eV on average, and was about as often too wide as too narrow.", "r²SCAN+U can choose the wrong magnetic order, or give one to a crystal that really has none."], "caution": "Some of these results are doubtful; see the notes after them.", "structure": {"cell": {"a": 8.169, "c": 21.619}, "sites": [["Mn", "3a", 0, 0, 0], ["Mn", "3a", 0, 0, 0.2124], ["Mn", "3a", 0, 0, 0.5078], ["W", "3a", 0, 0, 0.7193], ["P", "9b", 0.0037, 0.291, 0.6057], ["P", "9b", 0.0099, 0.7302, 0.1107], ["O", "9b", -0.0149, 0.8045, 0.7693], ["O", "9b", 0.0845, 0.2202, 0.2617], ["O", "9b", 0.0854, 0.218, 0.556], ["O", "9b", 0.0125, 0.817, 0.0485], ["O", "9b", 0.1468, 0.4766, 0.3342], ["O", "9b", 0.1999, 0.7469, 0.8292], ["O", "9b", 0.1401, 0.5001, 0.6137], ["O", "9b", 0.2034, 0.7558, 0.1234]], "relaxed_in": "r²SCAN+U (U = 1.7 eV on Mn and 3 eV on W)", "starting_structure": "a calculated one from the Materials Project"}, "values": {"electron_mass_mₑ": 2.5, "electron_masses_by_direction_mₑ": {"in the ab plane": 2.6, "along c": 2.2}, "electron_density_of_states_mass_mₑ": 5.0, "effective_density_of_conduction_states_at_300_K_per_cm3": 2.8e+20, "conduction_bottom_at": "zone-boundary point k = (0, 0.5, 1)", "distance_to_the_next_conduction_band_of_its_spin_eV": 0.0, "distance_to_the_conduction_bottom_of_the_other_spin_eV": 0.17, "hole_mass_mₑ": 16, "hole_masses_by_direction_mₑ": {"in the ab plane": 25, "along c": 9.9}, "hole_density_of_states_mass_mₑ": 17, "effective_density_of_valence_states_at_300_K_per_cm3": 1.8e+21, "valence_top_at": "near k = (0.5, −0.2, 0.1)", "distance_to_the_next_valence_band_of_its_spin_eV": 0.0, "distance_to_the_valence_top_of_the_other_spin_eV": 0.02}, "ground_state": {"method": "r²SCAN+U", "program": "dft", "energy_above_hull_meV_per_atom": 10, "magnetic_order": "ferrimagnetic"}, "notes_on_the_results": {"notes": ["The remaining notes are on the crystal's structure and ground state.", "The crystal's relaxation moved far from the starting structure."], "on_the_method": {"known_error": "We have no test on magnets or on bands as narrow as its holes', whose masses depend strongly on the functional and the U, and whose real carriers often hop as small polarons."}}, "run_times": {"this_property": ["r²SCAN+U single point with band energies, 6 runs (34 atoms, 128 k-points, spin-polarised): from 31 s (bands at 1 k-point) to 5.0 min (bands at 320 k-points) on 16 vCPUs (AMD EPYC), summing to 15 min.", "BoltzTraP2, band interpolation and Boltzmann transport (34 atoms, 21 bands, 435 irreducible k-points): 9 s on 4 vCPUs (AMD EPYC).", "Together these used 4.0 vCPU-hours."]}}